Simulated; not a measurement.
{"formula": "BaI2", "space_group": "Pnma", "property": "relaxed structure and ground state", "method": {"name": "MS2", "program": "VASP 6.6.1", "in_general": "The crystal is relaxed with density functional theory in VASP, a plane-wave PAW code, using MS2, a meta-GGA functional, with spin. DFT starts from a learned potential's guess (PET-MAD or PET-OMat) where that lies near the starting structure, and from the starting structure too where the guess goes far. A few collinear magnetic orders are tried wherever a moment survives, and the relaxation keeps the starting symmetry unless such an order lowers it. All this is at 0 K, for perfectly ordered crystals, without zero-point energy, spin–orbit coupling, a Hubbard U or long-range dispersion forces. VASP gives the energies, forces and stresses, and our own optimiser moves the atoms and the cell, with the stress corrected for the finite cutoff. In our tests, runs on one structure settled in states up to 0.17 eV per atom apart, and volumes were up to 8% too small.", "caveats": ["Spin–orbit coupling, which is left out, may narrow this gap. In our tests on 207 iodides, pooled over methods from PBE and r²SCAN to hybrids and G₀W₀, it took 0.2 eV off the gap in the median, and up to 0.5."]}, "structure": {"cell": {"a": 8.931, "b": 5.348, "c": 10.74}, "sites": [["Ba", "4c", 0.2471, 0.25, 0.1165], ["I", "4c", 0.0237, 0.25, 0.8341], ["I", "4c", 0.1427, 0.25, 0.4282]], "relaxed_in": "MS2", "starting_structure": "a measured one from the Crystallography Open Database", "before_relaxation": {"space_group": "Pnma", "cell": {"a": 8.922, "b": 5.304, "c": 10.695}, "sites": [["Ba", "4c", 0.2366, 0.25, 0.1215], ["I", "4c", 0.029, 0.25, 0.8387], ["I", "4c", 0.1393, 0.25, 0.4265]]}}, "values": {"volume_Å3_per_atom": 42.75, "density_g_per_cm3": 5.06, "formation_energy_eV_per_atom": -1.928, "band_gap_eV": 3.8, "least_direct_gap_eV": 3.8, "magnetic_order": "none"}, "measured": ["Measured at an unlisted temperature: a = 8.922 Å, b = 5.304 Å and c = 10.695 Å (Brackett et al., Journal of Physical Chemistry 67, 2132, 1963; COD 1527184). The relaxed volume is 1.4% larger. In the measured cell, the relaxed fractional coordinates put every atom within 0.11 Å of its measured place."], "notes_on_the_results": {"notes": ["Relaxed BaI₂: space group Pnma, 12 atoms in the primitive cell, 42.75 Å³ per atom, 5.06 g/cm³", "Neighbours: Ba has 9 I (7 at 3.48 to 3.64 and 2 at 4.10 Å). I1 has 5 Ba (1 at 3.63, 2 at 3.64 and 2 at 4.10 Å). I2 has 4 Ba (1 at 3.48, 2 at 3.49 and 1 at 3.57 Å).", "Formation energy: −1.928 eV per atom, from bcc Ba (space group Im-3m) and solid I₂ (space group Cmce).", "Magnetism: no moments survive from a start with parallel spins.", "Band gap (MS2): 3.80 eV, direct, at Γ. The valence bands are as high at a point near k = (0.33, 0.22, 0), to within 0.01 eV. Spin–orbit coupling, which is left out, may narrow this gap. In our tests on 207 iodides, pooled over methods from PBE and r²SCAN to hybrids and G₀W₀, it took 0.2 eV off the gap in the median, and up to 0.5. Here k is in the reciprocal axes of the conventional cell."]}, "run_times": {"this_calculation": ["VASP, MS2 single point (12 atoms, 12 k-points, spin-polarised, light settings): 2.6 min on 4 vCPUs (AMD EPYC).", "The learned potential PET-OMat, finite-difference Hessian to precondition DFT's relaxation, 2 runs (12 atoms): 10 to 11 s each on 4 vCPUs (AMD EPYC).", "VASP, MS2 relaxation (12 atoms, 12 k-points, 3 steps): 6.5 min on 4 vCPUs (Intel Xeon).", "VASP, MS2 relaxation (12 atoms, 54 k-points, 3 steps): 3.9 min on 16 vCPUs (Intel Xeon).", "VASP, MS2 single point with band energies (12 atoms, 24 k-points, bands at 72 k-points): 6.9 min on 16 vCPUs (AMD EPYC).", "Together these used 3.5 vCPU-hours."]}}